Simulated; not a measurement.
{"formula": "Cs2RbAg3Sb2", "space_group": "R-3m", "property": "electric field gradients and quadrupole couplings", "method": {"name": "r²SCAN+rVV10", "program": "dft", "known_error": "In our tests on 74 crystals, 83 quadrupole couplings of various elements lay typically 10% from the measured ones, and within 25% four times in five, though small ones can be far off."}, "notes": ["The gradients are for atoms at rest. Vzz is the tensor's principal value of largest size. A coupling is the size of eQVzz/h, for the isotope's tabulated quadrupole moment Q (Stone, IAEA, INDC(NDS)-0833, 2021).", "Spin–orbit coupling is left out, which can move the gradients at and beside Sb. In our tests it moved some heavy elements' by next to nothing, and Bi's in Bi₂Se₃ by over half.", "The remaining notes are on the crystal's structure and ground state.", "The gap in r²SCAN+rVV10 is typically 20 to 30% too narrow, by our tests."], "values": {"sites": {"Cs": {"Vzz_1e21_V_per_m2": 6.3, "asymmetry": 0.0, "isotope": "133Cs", "quadrupole_coupling_size_MHz": 0.522, "highest_NQR_line_MHz": 0.112}, "Rb": {"Vzz_1e21_V_per_m2": -1.26, "asymmetry": 0.0, "isotope": "87Rb", "quadrupole_coupling_size_MHz": 4.07, "highest_NQR_line_MHz": 2.04}, "Ag": {"Vzz_1e21_V_per_m2": -18.7, "asymmetry": 0.21}, "Sb": {"Vzz_1e21_V_per_m2": 4.86, "asymmetry": 0.0, "Vzz_axis": "along c", "isotope": "121Sb", "quadrupole_coupling_size_MHz": 63.8, "highest_NQR_line_MHz": 19.1}}}, "structure": {"cell": {"a": 6.561, "c": 22.902}, "sites": [["Cs", "6c", 0, 0, 0.4143], ["Rb", "3a", 0, 0, 0], ["Ag", "9d", 0.5, 0, 0.5], ["Sb", "6c", 0, 0, 0.2509]], "relaxed_in": "r²SCAN+rVV10", "starting_structure": "a calculated one from the Open Quantum Materials Database"}, "ground_state": {"method": "r²SCAN+rVV10", "program": "dft", "energy_above_hull_meV_per_atom": 33, "magnetic_order": "none"}, "notes_on_the_results": {"notes": ["By Löwdin's projections, Sb's p orbital along the axis of Vzz holds 1.32 electrons, and the two across it 1.37 each on average. These counts move charge from anions to cations, so they compare only between sites with like neighbours, and to about 0.03 electron. In our tests an imbalance of under 0.2 electron followed the gradient poorly."]}, "run_times": {"this_property": ["r²SCAN+rVV10 single point with electric field gradients (8 atoms, 196 k-points): 24 s on 4 vCPUs (Intel Xeon).", "r²SCAN+rVV10 single point (8 atoms, 196 k-points): 26 s on 4 vCPUs (Intel Xeon).", "Together these used 3.3 vCPU-minutes."]}}